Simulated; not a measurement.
{"formula": "Pd8SiTe2", "space_group": "C2/m", "property": "band gap", "method": {"name": "HSE06, without phonons or spin–orbit coupling, but for the values that name the coupling", "program": "dft", "known_error": "In our tests HSE06 closed several narrow gaps, of up to 0.3 eV, and an optical one of 0.75 eV. A zero can also be false where the real crystal has a lower symmetry."}, "notes": ["The calculation keeps the crystal's symmetry, so it could miss a gap that needs orbitals or charges to order, or atoms to pair."], "values": {"band_gap_eV": 0.0, "band_gap_with_spin_orbit_eV": 0.0}, "structure": {"cell": {"a": 14.302, "b": 4.23, "c": 6.536, "beta": 113.44}, "sites": [["Pd", "4i", 0.0818, 0, 0.4139], ["Pd", "4i", 0.1643, 0, 0.9475], ["Pd", "4i", 0.3122, 0, 0.7223], ["Pd", "4i", 0.4708, 0, 0.1713], ["Si", "2a", 0, 0, 0], ["Te", "4i", 0.3282, 0, 0.3314]], "relaxed_in": "r²SCAN", "starting_structure": "a calculated one from the Alexandria database"}, "ground_state": {"method": "r²SCAN", "program": "dft", "energy_above_hull_meV_per_atom": 43, "band_gap_eV": 0.0, "band_gap_with_spin_orbit_eV": 0.0, "magnetic_order": "none"}, "notes_on_the_results": {"notes": ["When HSE06 is made self-consistent with spin–orbit coupling, there is still no gap."]}, "run_times": {"this_property": ["HSE06 single point with band energies (11 atoms, 80 k-points, bands at 7 k-points): 24 s on 16 vCPUs (AMD EPYC).", "HSE06 single point (11 atoms, 80 k-points): 17 s on 16 vCPUs (AMD EPYC).", "r²SCAN+SOC single point with band energies (11 atoms, 160 k-points, with a search for the band edges over many further k-points): 27 s on 16 vCPUs (AMD EPYC).", "HSE06+SOC single point with band energies (11 atoms, 80 k-points, bands at 4 k-points): 8.1 min on 32 vCPUs (Intel Xeon).", "Together these used 4.6 vCPU-hours."]}}